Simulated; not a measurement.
{"series": "recombinative desorption, as the site's atoms change (reaction: Br* + H* → HBr(g); crystal: Ge; face: (001)-2×1; cover of the other sites: none; site: the two atoms of one dimer)", "what_changes": "the site's atoms", "about": "These values are gathered from the members' own records, and the series may have further members that aren't given here. A pair of members is compared in the methods that have both. The methods disagree on it if two put it in opposite orders, each by more than any stated margin, and it's otherwise too close to tell if one is within that margin. Signs are counted likewise. A percentage is null where the mean size is within the margin. Agreement between methods doesn't show that they're right.", "quantities": [{"quantity": "the largest rise on the whole way from the reactants to the products, any desorption included, in eV", "methods_and_checks": ["Plane-wave PAW DFT on slabs in the DFT code, with no zero-point terms. A learned potential proposed the structures, r²SCAN+rVV10 converged them, and any other method is a single point on those. This sort of step missed our check against measurements. Against 6 measured barriers to the desorption of H₂ from Si, Ge and diamond, and of HCl and HBr from Ge, with zero-point terms added and the lowest of our mechanisms for each, r²SCAN+rVV10 was off by 0.33 eV on average (15% of their mean size), and too high in 4. On the same structures the error was 0.34 eV (15%) in HSE06-D3(BJ), 0.43 eV (19%) in rev-vdW-DF2, 0.49 eV (21%) in RPBE. Of 8 differences over 0.3 eV between those cases, r²SCAN+rVV10 had the right sign in 8, and was off by 0.63 eV (39%) on average. Most of the references rest on desorption peaks with an assumed prefactor, and are uncertain by about 15%. The largest misses, on diamond, are each for one mechanism. RPBE has no dispersion term, so can put a state that dispersion binds, as it does a large adsorbed molecule, far too high. The methods' agreement is therefore also counted without it."], "members": [{"member": "at the two atoms of one dimer (Ge–Br and Ge–H)", "note": "No saddle was found.", "r²SCAN+rVV10": 2.11, "HSE06-D3(BJ)": 2.1, "rev-vdW-DF2": 1.74, "RPBE": 1.44}, {"member": "at the two atoms of one dimer (Ge–Br and Sn–H)", "r²SCAN+rVV10": 1.75, "HSE06-D3(BJ)": 1.77, "rev-vdW-DF2": 1.41, "RPBE": 1.19}], "agreement": {"margin": 0.03, "all methods but RPBE": {"on_each_member's_sign": {"agree": 2, "disagree": 0}, "on_each_pair's_order": {"agree": 1, "disagree": 0}}, "all methods": {"on_each_member's_sign": {"agree": 2, "disagree": 0}, "on_each_pair's_order": {"agree": 1, "disagree": 0}}, "HSE06-D3(BJ) against r²SCAN+rVV10": {"on_each_member's_sign": {"agree": 2, "disagree": 0}, "on_each_pair's_order": {"agree": 1, "disagree": 0}, "mean_difference": 0.005, "mean_absolute_difference_as_percent_of_the_mean_size": 0.8, "mean_absolute_difference_in_changes_between_members_as_percent_of_their_mean_size": 8.3}, "rev-vdW-DF2 against r²SCAN+rVV10": {"on_each_member's_sign": {"agree": 2, "disagree": 0}, "on_each_pair's_order": {"agree": 1, "disagree": 0}, "mean_difference": -0.355, "mean_absolute_difference_as_percent_of_the_mean_size": 18.4, "mean_absolute_difference_in_changes_between_members_as_percent_of_their_mean_size": 8.3}, "RPBE against r²SCAN+rVV10": {"on_each_member's_sign": {"agree": 2, "disagree": 0}, "on_each_pair's_order": {"agree": 1, "disagree": 0}, "mean_difference": -0.615, "mean_absolute_difference_as_percent_of_the_mean_size": 31.9, "mean_absolute_difference_in_changes_between_members_as_percent_of_their_mean_size": 30.6}}}, {"quantity": "the reaction energy, in eV", "methods_and_checks": ["Plane-wave PAW DFT on slabs in the DFT code, with no zero-point terms. A learned potential proposed the structures, r²SCAN+rVV10 converged them, and any other method is a single point on those. This sort of step missed our check against measurements. Against 6 measured barriers to the desorption of H₂ from Si, Ge and diamond, and of HCl and HBr from Ge, with zero-point terms added and the lowest of our mechanisms for each, r²SCAN+rVV10 was off by 0.33 eV on average (15% of their mean size), and too high in 4. On the same structures the error was 0.34 eV (15%) in HSE06-D3(BJ), 0.43 eV (19%) in rev-vdW-DF2, 0.49 eV (21%) in RPBE. Of 8 differences over 0.3 eV between those cases, r²SCAN+rVV10 had the right sign in 8, and was off by 0.63 eV (39%) on average. Most of the references rest on desorption peaks with an assumed prefactor, and are uncertain by about 15%. The largest misses, on diamond, are each for one mechanism. RPBE has no dispersion term, so can put a state that dispersion binds, as it does a large adsorbed molecule, far too high. The methods' agreement is therefore also counted without it."], "members": [{"member": "at the two atoms of one dimer (Ge–Br and Ge–H)", "r²SCAN+rVV10": 2.11, "HSE06-D3(BJ)": 2.1, "rev-vdW-DF2": 1.74, "RPBE": 1.44}, {"member": "at the two atoms of one dimer (Ge–Br and Sn–H)", "r²SCAN+rVV10": 1.75, "HSE06-D3(BJ)": 1.77, "rev-vdW-DF2": 1.41, "RPBE": 1.06}], "agreement": {"margin": 0.03, "all methods but RPBE": {"on_each_member's_sign": {"agree": 2, "disagree": 0}, "on_each_pair's_order": {"agree": 1, "disagree": 0}}, "all methods": {"on_each_member's_sign": {"agree": 2, "disagree": 0}, "on_each_pair's_order": {"agree": 1, "disagree": 0}}, "HSE06-D3(BJ) against r²SCAN+rVV10": {"on_each_member's_sign": {"agree": 2, "disagree": 0}, "on_each_pair's_order": {"agree": 1, "disagree": 0}, "mean_difference": 0.005, "mean_absolute_difference_as_percent_of_the_mean_size": 0.8, "mean_absolute_difference_in_changes_between_members_as_percent_of_their_mean_size": 8.3}, "rev-vdW-DF2 against r²SCAN+rVV10": {"on_each_member's_sign": {"agree": 2, "disagree": 0}, "on_each_pair's_order": {"agree": 1, "disagree": 0}, "mean_difference": -0.355, "mean_absolute_difference_as_percent_of_the_mean_size": 18.4, "mean_absolute_difference_in_changes_between_members_as_percent_of_their_mean_size": 8.3}, "RPBE against r²SCAN+rVV10": {"on_each_member's_sign": {"agree": 2, "disagree": 0}, "on_each_pair's_order": {"agree": 1, "disagree": 0}, "mean_difference": -0.68, "mean_absolute_difference_as_percent_of_the_mean_size": 35.2, "mean_absolute_difference_in_changes_between_members_as_percent_of_their_mean_size": 5.6}}}]}